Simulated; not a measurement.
{"material": "amorphous Al₃₄Ge₃₁Si₃₀Sr₅ oxide", "nominal_atomic_percent": {"Al": 12.23, "Ge": 11.15, "O": 64.03, "Si": 10.79, "Sr": 1.8}, "how_its_cells_were_made": "The learned potential PET-MAD-S 1.6 cooled 6 melts of about 99 atoms (starting temperature 4000 to 4400 K) at 87 to 96 K/ps, with its pressure corrected to DFT's, to 45% of their starting temperature, and then to 300 K in a few ps. VASP, in r²SCAN+rVV10 without spin, then relaxed each glass's atoms and volume at 0 K. Springs kept the hot anions from pairing. So fast a quench leaves more disorder than a real glass has, and the composition may really crystallise or unmix.", "cell": "Number 6 of 6. One cell's values scatter about the glass's.", "atoms_in_the_cell": {"Al": 12, "Ge": 11, "O": 64, "Si": 11, "Sr": 2}, "structure": {"method": "A learned potential's quench, last relaxed in r²SCAN+rVV10 by our DFT code.", "cubic_cell_side_angstrom": 11.221, "positions_angstrom": {"Al": [[2.59, 9.52, 3.62], [6.69, 0.71, 5.71], [2.85, 10.59, 9.17], [2.79, 0.15, 0.91], [0.02, 10.95, 10.65], [8.94, 9.32, 6.67], [0.19, 6.05, 9.74], [3.05, 3.5, 1.68], [8.74, 1.21, 3.86], [3.41, 6.56, 2.89], [0.52, 2.31, 0.31], [1.02, 4.29, 3.06]], "Ge": [[1.64, 10.42, 5.93], [2.47, 2.41, 8.69], [10.06, 4.97, 1.08], [3.96, 2.2, 4.68], [9.15, 1.82, 9.3], [5.21, 8.71, 8.92], [7.49, 3.71, 2.24], [2.44, 4.39, 6.12], [0.96, 2.11, 5.64], [9.29, 9.46, 1.34], [4.71, 6.97, 0.15]], "O": [[5.53, 8.31, 10.57], [10.01, 9.51, 8.06], [1.26, 9.08, 7.01], [6.32, 9.1, 2.51], [7.79, 10.67, 6.74], [4.83, 6.31, 3.94], [2.97, 0.83, 8.21], [5.25, 1.14, 4.84], [10.42, 6.3, 11.21], [1.49, 2.47, 10.06], [3.97, 3.65, 5.67], [8.27, 8.04, 1.1], [4.26, 2.74, 2.98], [8.47, 3.43, 9.4], [0.27, 7.7, 9.13], [3.39, 10.58, 10.75], [10.36, 1.22, 10.38], [7.37, 6.93, 3.46], [8.3, 4.93, 1.31], [6.21, 2.93, 1.28], [6.63, 6.0, 5.81], [10.4, 9.12, 2.61], [7.52, 5.7, 8.35], [3.69, 9.26, 8.32], [5.61, 7.47, 7.7], [6.53, 9.84, 8.83], [3.72, 1.75, 0.9], [10.16, 0.28, 3.74], [6.08, 1.0, 7.38], [1.37, 2.98, 1.85], [3.46, 7.23, 1.27], [1.72, 5.33, 9.89], [9.74, 9.29, 5.17], [1.01, 10.25, 9.31], [8.17, 10.77, 1.64], [5.7, 0.42, 2.04], [3.6, 4.32, 0.29], [2.35, 1.46, 4.72], [10.81, 5.13, 2.65], [2.98, 10.57, 2.39], [3.2, 10.03, 5.3], [2.32, 5.91, 6.74], [7.91, 0.61, 9.35], [7.37, 11.18, 4.03], [8.14, 7.84, 7.12], [10.5, 2.52, 5.28], [6.08, 6.61, 1.23], [10.49, 3.51, 0.27], [2.63, 4.97, 2.76], [0.66, 0.53, 6.44], [9.75, 1.72, 7.65], [1.03, 0.53, 0.62], [10.1, 5.46, 8.7], [8.11, 1.85, 5.46], [10.11, 9.67, 11.06], [6.72, 4.38, 3.68], [2.67, 7.82, 3.81], [8.55, 2.44, 2.7], [1.63, 3.02, 7.12], [1.3, 3.86, 4.8], [3.58, 3.75, 8.85], [0.92, 9.92, 4.33], [4.29, 6.11, 9.9], [8.85, 4.04, 6.82]], "Si": [[3.23, 4.85, 10.05], [8.78, 4.64, 8.34], [9.29, 2.56, 6.36], [6.99, 6.73, 7.19], [0.31, 9.07, 8.34], [5.09, 1.87, 1.77], [7.03, 11.21, 8.15], [6.83, 10.64, 2.58], [10.53, 9.97, 3.99], [6.36, 5.87, 4.2], [6.99, 7.65, 2.06]], "Sr": [[8.88, 7.76, 9.76], [3.62, 7.71, 6.12]]}}, "density": {"method": "The volume that VASP's r²SCAN+rVV10 gave after the learned potential's quench.", "known_error": "It was 4% from the measured density (root mean square) in 45 oxide glasses and dense films.", "g_per_cm3": 3.09}, "thermal_conductivity": {"method": "Calculated by the harmonic theory of Allen and Feldman, in r²SCAN+rVV10 without spin, by our plane-wave PAW DFT code. That relaxed the cell's atoms again at its volume, to 0.003 eV/Å, and found its force constants by perturbation theory, at 500 eV and Γ. They were interpolated to 4×4×4 wavevectors, with the long-ranged forces of the Born charges. A mode's diffusivity sums its couplings to the others by the heat flux, and we gave that sum's delta function a Gaussian's standard deviation of 1.3 meV, which is four spacings of the lower half of the modes. The modes have Bose–Einstein statistics, and the structure is frozen at every temperature. Anharmonicity, the long free paths of sound waves, any electrons' heat and a film's interfaces are left out.", "known_error": "It usually reads low, and it failed its check on films. For about 55 bulk oxide glasses at room temperature, it gave a median 0.8 of the measured value, and 0.65 to 1.1 for eight in ten. About a quarter of those were measured as diffusivities, which we multiplied by our own heat capacities. For 19 oxide and nitride films the median was 0.8 too, but that range was 0.5 to 1.6, and it predicted the changes between one laboratory's films no better than assuming none. In–Zn and In–Ga–Zn oxides read 0.45 to 0.75, and no oxide of Hf or Zr could be checked. Other temperatures are nearly unchecked, and the cold values can be much lower still, as Si₃N₄'s was at 100 K.", "at_300_k_w_per_m_k": 0.727, "along_x_y_and_z_at_300_k_w_per_m_k": [0.693, 0.771, 0.717], "by_temperature_w_per_m_k": {"100 K": 0.392, "150 K": 0.527, "200 K": 0.617, "250 K": 0.68, "300 K": 0.727, "400 K": 0.79, "500 K": 0.828, "600 K": 0.853}}, "dielectric_response": {"method": "Perturbation theory in r²SCAN+rVV10 by our DFT code, on a shifted 2×2×2 mesh, with the ions' part from the harmonic modes at Γ. One soft mode can dominate that part in a cell.", "known_error": "These weren't themselves checked against measurements. In 356 oxide cells both constants were a median 2% above those of a method in VASP, whose static constant erred by about 25% against measured oxides. That one was 1.6 to 1.8 times too high for five of nine films with much La or Zr, and only 0.4 to 0.6 of the four highest measured constants, those of Nb₂O₅, SrTa₂O₆, LaLuO₃ and a bismuth borate.", "electronic_dielectric_constant": 2.51, "static_dielectric_constant": 5.75, "mean_born_charges_e": {"Al": 2.69, "Ge": 3.16, "O": -1.67, "Si": 3.2, "Sr": 2.46}}, "run_times": ["r²SCAN+rVV10 relaxation, perturbation theory with a field and Allen–Feldman sums in our DFT code (100 atoms): 539 s on 16 vCPUs (AMD EPYC)."]}